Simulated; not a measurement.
{"formula": "Pd7Sn", "space_group": "Fm-3m", "property": "relaxed structure and formation energy", "method": {"name": "r²SCAN", "program": "dft", "known_error": "On alloys and other crystals with few anions or none in our tests, it missed measured formation enthalpies by 0.05 eV per atom and volumes by 1.5% on average. Its competing phases and elements may have used one too. Put on one zero, their energies agreed within 0.13 meV per atom in nine of ten, but about one magnetic run in fifty ended in another state."}, "notes": ["A learned potential took the relaxation's first steps, and DFT finished it. No distortion of lower symmetry was looked for, except any that an order of spins or orbitals brings, so the crystal may be unstable against one.", "The values with spin–orbit coupling rest on a further run, with no atom moved. All the others leave it out.", "The hull is built from a list of measured and predicted phases of these elements, in the same method. Most of those were relaxed by a learned potential and then loosely by DFT, which in a few left the potential's cell as it was.", "In our tests the cohesive energies of 22 transition metals missed by 0.4 eV per atom on average, and a compound carries its elements' errors in proportion.", "The states at the Fermi level are averaged over about 0.1 eV.", "A label such as Pd1 counts that element's sites, in the structure's order.", "Our list of phases has no other structure of this formula, so none was compared.", "r²SCAN puts grey tin, the reference for Sn, about 0.1 eV per atom too far below white tin, the metal (against the real difference in Mehl et al., arXiv:2010.07168). So a metal's formation energy can be about 0.1 eV too high for each Sn atom, as our fit to measured intermetallics also finds, with a wide scatter. That changes its energy above the hull only where elemental Sn is a competing phase."], "structure": {"cell": {"a": 7.908}, "sites": [["Pd", "4a", 0, 0, 0], ["Pd", "24d", 0, 0.25, 0.25], ["Sn", "4b", 0.5, 0.5, 0.5]], "relaxed_in": "r²SCAN", "before_relaxation": {"source": "a calculated one from the Alexandria database", "space_group": "Fm-3m", "cell": {"a": 7.991}, "sites": [["Pd", "4a", 0, 0, 0], ["Pd", "24d", 0, 0.25, 0.25], ["Sn", "4b", 0.5, 0.5, 0.5]]}}, "values": {"formation_energy_eV_per_atom": -0.263, "energy_above_hull_meV_per_atom": 10, "cohesive_energy_eV_per_atom": 4.26, "band_gap_eV": 0.0, "states_at_fermi_level_per_eV_per_atom": 1.02, "unenhanced_sommerfeld_coefficient_mJ_per_K2_per_mol_of_atoms": 2.4, "density_g_per_cm3": 11.6, "volume_Å3_per_atom": 15.45, "magnetic_order": "none", "formation_energy_with_spin_orbit_eV_per_atom": -0.261, "band_gap_with_spin_orbit_eV": 0.0, "states_at_fermi_level_with_spin_orbit_per_eV_per_atom": 0.99, "dimensions_of_bonding": 3, "is_polar": false, "nearest_neighbours_Å": {"Pd–Pd": 2.8, "Pd–Sn": 2.8}, "neighbours": {"Pd1": "12 Pd at 2.80 Å [cuboctahedron]", "Pd2": "10 Pd at 2.80 Å and 2 Sn at 2.80 Å [cuboctahedron]", "Sn": "12 Pd at 2.80 Å [cuboctahedron]"}, "lowest_mixture_of_other_formulas": [{"formula": "Pd13Sn2", "space_group": "P-1", "share_of_atoms": 0.938, "formation_energy_eV_per_atom": -0.291, "structure_is_from": "OQMD"}, {"formula": "Pd", "share_of_atoms": 0.062}], "energy_above_that_mixture_meV_per_atom": 10}, "notes_on_the_results": {"notes": ["The formation energy is relative to fcc Pd (ferromagnetic in r²SCAN, unlike the real metal; the moments lower it by about 10 meV per atom) and grey Sn.", "The relaxed crystal is itself among the listed phases, one from Alexandria.", "No lower state came from starting with parallel or opposed spins. The first, coarse run had moments, which died in the relaxation."]}, "run_times": {"relaxation_and_ground_state": ["The learned potential PET-MAD, first guess at the structure, which DFT may not use (8 atoms): 23 s on 4 vCPUs (Intel Xeon).", "r²SCAN single point, 11 runs (8 atoms): from 4 s (4×4×4 k-mesh, spin-polarised) to 12 s (7×7×7 k-mesh, spin-polarised, light settings) on 4 vCPUs (AMD EPYC), summing to 80 s.", "r²SCAN single point (16 atoms, 216 k-points, spin-polarised, light settings): 15 s on 16 vCPUs (AMD EPYC).", "r²SCAN relaxation, 2 runs (8 atoms, 7×7×7 k-mesh, spin-polarised, 4 steps): 9 to 14 s each on 4 vCPUs (AMD EPYC).", "r²SCAN single point with band energies (8 atoms, 7×7×7 k-mesh, bands at 72 k-points): 8 s on 4 vCPUs (AMD EPYC).", "r²SCAN single point with density of states (8 atoms, 6×6×6 k-mesh, 12×12×12 k-mesh for the density of states): 6 s on 4 vCPUs (AMD EPYC).", "r²SCAN+SOC single point with density of states (8 atoms, 6×6×6 k-mesh, 12×12×12 k-mesh for the density of states): 13 s on 16 vCPUs (AMD EPYC).", "Together these used 17 vCPU-minutes."]}}